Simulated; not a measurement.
{"guest": "Mg", "face": "C54-TiSi₂(111)", "about": "Mg in place of Si, from the face inwards. That bears on whether it gathers at the face of a growing film of TiSi2, or is buried in it. The face was cut from the crystal with a = 4.81, b = 8.27, c = 8.54 Å, with Si outermost.", "method": "Plane-wave PAW DFT in VASP 6.6.1, with its usual datasets at 450 eV. rev-vdW-DF2 made the structures, from the proposals of the learned potential PET-MAD. RPBE, BEEF-vdW and r²SCAN+rVV10 are single points on those, with all lengths scaled to each one's own lattice. The face is an ideal one, in a small cell with no other defect, and energies are electronic unless they say otherwise. The slab is Ti18Si36, 10.6 Å thick with its lowest 15 atoms held, in a cell of 0.68 nm² by 24.4 Å. Its k-mesh is 3×2 shifted for structures and 5×4 shifted for energies, which are extrapolated from a Gaussian smearing of 0.2 eV, and have a dipole correction. The slab's runs have no spin, and each state was tested for a magnet from one start in rev-vdW-DF2. As the clean slab relaxed, an atom moved by 1.07 Å from the ideal cut. Against rev-vdW-DF2's, lengths are +0.7% in RPBE, -0.1% in BEEF-vdW, -0.4% in r²SCAN+rVV10. The guest is counted from solid Mg, and the atom that it replaces from solid Si, which needn't be in equilibrium with this compound.", "search": "One Si atom was replaced in each of 4 of its planes. At each site, PET-MAD relaxed 32 starts up to 1.5 Å off the site, and DFT the lowest one or two that stayed within 2.4 Å of it and left the other atoms on theirs. Any structure in which whole planes of the film had slid was set aside, even if lower, since these values are for the unfaulted film. The guest may be lower between the atoms, on top of the face, or where a neighbour has filled the site, none of which is sought here, and nor is any barrier.", "known_errors": ["Our check against measurements, mostly quoted ones, had only lone atoms in pure metals, with no halogen and only two on a lattice site. It added the interstitials' zero-point energies. For the deepest H's energy against the enthalpy of solution in the bulk, in 14 cases (H), rev-vdW-DF2 was off by a mean 0.11 eV (24% of their mean size), and by 21% in the changes between them, which met our mark. The first figure is 42% in RPBE, 52% in BEEF-vdW and 23% in r²SCAN+rVV10. For the face's state against the deepest, beside the enthalpy of segregation, in 15 cases (C, S, Si and H), rev-vdW-DF2 was off by a mean 0.29 eV (23% of their mean size), and by 56% in the changes between them, which missed our mark. The first figure is 25% in RPBE, 25% in BEEF-vdW and 30% in r²SCAN+rVV10. Those on a lattice site were off by 0.70 eV (50%) and 0.75 eV (79%), against measurements that we had marked beforehand as weak.", "In random samples, the differences between a case's states and tops moved by a mean 0.01 eV (1% of their mean size) and at most 0.10 eV, in 174 cases, with two more k-points each way in rev-vdW-DF2. Lone atoms' formation energies then moved by a mean 0.01 eV (1% of their mean size) and at most 0.14 eV, in 171 cases. The Bader charges' grid wasn't tested.", "Our DFT code, a second code with its own datasets, differed on the energies between states and tops by a mean 0.02 eV (1% of their mean size) and at most 0.14 eV, in 122 cases, and in r²SCAN+rVV10 by a mean 0.02 eV (1% of their mean size) and at most 0.15 eV, in 122 cases. It didn't repeat the formation energies.", "On lattice sites, a larger slab moved those differences in rev-vdW-DF2 by a mean 0.11 eV (13% of their mean size) and at most 0.53 eV, in 18 cases, and the formation energies by a mean 0.09 eV (5% of their mean size) and at most 0.59 eV, in 20 cases.", "Between the atoms, a larger slab moved those differences in rev-vdW-DF2 by a mean 0.08 eV (4% of their mean size) and at most 0.37 eV, in 9 cases, and the formation energies by a mean 0.05 eV (4% of their mean size) and at most 0.20 eV, in 9 cases.", "With three times the starts, on the same potential, 1 of 119 states and 1 of 15 tops were new or over 0.05 eV lower."], "sites": [{"site_under_the_outermost_atoms_Å": 0.0, "the_guest_lies": "beside or over the vacancy, rather than in it", "formation_energy_eV": {"rev-vdW-DF2": 0.17, "RPBE": 0.35, "BEEF-vdW": 0.28, "r²SCAN+rVV10": 0.3, "range": "0.18 eV, 65% of their mean size", "signs": "agree"}, "energy_over_that_at_4.4_Å_eV": {"rev-vdW-DF2": -1.18, "RPBE": -1.01, "BEEF-vdW": -1.14, "r²SCAN+rVV10": -1.08, "range": "0.17 eV, 15% of their mean size", "signs": "agree"}, "in_rev-vdW-DF2": {"move_off_the_site_Å": 0.84, "height_over_the_clean_face's_outermost_atoms_Å": 0.6, "nearest_neighbours_Å": {"Si": [2.82, 2.85], "Ti": [2.85, 3.03, 3.03]}, "bader_charge_e": 0.97, "largest_move_of_a_film_atom_Å": 0.25, "it_and_its_neighbours_Å": "Mg 0.00 0.00 0.60; Si 0.56 0.53 -2.11; Si 0.67 2.50 -0.59; Ti -1.69 1.65 -1.00; Ti -1.04 -1.48 -1.83; Ti 2.13 -1.41 -1.02"}}, {"site_under_the_outermost_atoms_Å": 0.6, "the_guest_lies": "beside or over the vacancy, rather than in it", "formation_energy_eV": {"rev-vdW-DF2": 0.65, "RPBE": 0.74, "BEEF-vdW": 0.73, "r²SCAN+rVV10": 0.74, "range": "0.09 eV, 13% of their mean size", "signs": "agree"}, "energy_over_that_at_4.4_Å_eV": {"rev-vdW-DF2": -0.7, "RPBE": -0.62, "BEEF-vdW": -0.69, "r²SCAN+rVV10": -0.64, "range": "0.08 eV, 12% of their mean size", "signs": "agree"}, "in_rev-vdW-DF2": {"move_off_the_site_Å": 0.84, "height_over_the_clean_face's_outermost_atoms_Å": 0.21, "nearest_neighbours_Å": {"Si": [2.63], "Ti": [2.74, 2.96, 3.1]}, "bader_charge_e": 1.08, "largest_move_of_a_film_atom_Å": 0.28, "it_and_its_neighbours_Å": "Mg 0.00 0.00 0.21; Si -0.32 -2.60 -0.02; Ti 1.61 1.85 -1.02; Ti -2.40 -1.28 -0.95; Ti -1.52 1.75 -1.85"}}, {"site_under_the_outermost_atoms_Å": 3.1, "the_guest_lies": "in the site", "formation_energy_eV": {"rev-vdW-DF2": 1.16, "RPBE": 1.17, "BEEF-vdW": 1.23, "r²SCAN+rVV10": 1.16, "range": "0.07 eV, 6% of their mean size", "signs": "agree"}, "energy_over_that_at_4.4_Å_eV": {"rev-vdW-DF2": -0.19, "RPBE": -0.19, "BEEF-vdW": -0.19, "r²SCAN+rVV10": -0.22, "range": "0.03 eV, 15% of their mean size", "signs": "agree"}, "in_rev-vdW-DF2": {"move_off_the_site_Å": 0.05, "height_over_the_clean_face's_outermost_atoms_Å": -3.07, "nearest_neighbours_Å": {"Si": [2.63, 2.64, 2.69, 2.77, 2.78, 3.01, 3.02, 3.05], "Ti": [2.69, 2.71, 2.84, 2.91, 2.92]}, "bader_charge_e": 1.45, "largest_move_of_a_film_atom_Å": 0.21, "it_and_its_neighbours_Å": "Mg 0.00 0.00 -3.07; Si -2.40 -1.03 -3.40; Si 1.66 2.03 -3.38; Ti -0.11 -2.10 -4.76; Si -0.69 -0.76 -0.58; Ti 0.90 1.15 -0.79; Si 2.19 -1.08 -4.39; Si -1.52 1.91 -4.41; Ti 0.77 0.94 -5.65; Ti -2.34 1.01 -1.67; Ti 1.53 -2.02 -1.63; Si -0.61 2.85 -2.33; Si 2.93 0.03 -2.34; Si -0.82 -2.85 -2.39"}}, {"site_under_the_outermost_atoms_Å": 4.4, "the_guest_lies": "in the site", "formation_energy_eV": {"rev-vdW-DF2": 1.35, "RPBE": 1.35, "BEEF-vdW": 1.42, "r²SCAN+rVV10": 1.38, "range": "0.07 eV, 5% of their mean size", "signs": "agree"}, "in_rev-vdW-DF2": {"move_off_the_site_Å": 0.06, "height_over_the_clean_face's_outermost_atoms_Å": -4.33, "nearest_neighbours_Å": {"Si": [2.54, 2.59, 2.75, 2.76, 2.79, 3.04], "Ti": [2.66, 2.7, 2.84, 2.88, 2.98]}, "bader_charge_e": 1.43, "largest_move_of_a_film_atom_Å": 0.17, "it_and_its_neighbours_Å": "Mg 0.00 0.00 -4.33; Si 0.88 1.16 -2.25; Si -0.07 -1.99 -6.00; Ti -2.45 -0.96 -4.70; Ti 1.62 2.13 -4.67; Si -2.23 1.06 -3.11; Si 1.53 -1.90 -3.05; Si 0.78 1.00 -6.82; Ti 2.32 -1.01 -5.61; Ti -1.53 2.06 -5.64; Ti -0.74 -0.88 -1.58; Si -0.78 -2.79 -3.41"}}], "run_times": ["rev-vdW-DF2 single points on a crystal at several volumes in VASP, 3 runs (2 to 6 atoms): 395 to 784 s each on 16 vCPUs (AMD EPYC).", "RPBE single points on a crystal at several volumes in VASP, 3 runs (2 to 6 atoms): 23 to 281 s each on 16 vCPUs (AMD EPYC).", "BEEF-vdW single points on a crystal at several volumes in VASP, 3 runs (2 to 6 atoms): 395 to 917 s each on 16 vCPUs (AMD EPYC).", "r²SCAN+rVV10 single points on a crystal at several volumes in VASP, 3 runs (2 to 6 atoms): 168 to 1,004 s each on 16 vCPUs (AMD EPYC).", "a search with the learned potential PET-MAD, 5 runs (54 atoms): 48 to 61 s each on 16 vCPUs (AMD EPYC).", "rev-vdW-DF2 relaxation of a slab in VASP, with the learned potential PET-MAD choosing the steps, 6 runs (54 atoms): 329 to 732 s each on 16 vCPUs (AMD EPYC, Intel Xeon).", "rev-vdW-DF2 single point on a slab in VASP, with Bader's charges by critic2, 5 runs (54 atoms): 586 to 728 s each on 16 vCPUs (AMD EPYC, Intel Xeon).", "RPBE, BEEF-vdW and r²SCAN+rVV10 single points on a slab in VASP, 5 runs (54 atoms): 1,650 to 2,808 s each on 16 vCPUs (AMD EPYC, Intel Xeon).", "rev-vdW-DF2 test for spin in VASP, 5 runs (54 atoms): 785 to 3,841 s each on 16 vCPUs (AMD EPYC)."]}